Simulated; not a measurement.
{"formula": "NiCo3Te8", "space_group": "R-3m", "property": "relaxed structure and formation energy", "method": {"name": "r²SCAN+rVV10", "program": "dft", "known_error": "On layered crystals in our tests, it missed measured formation enthalpies by 0.08 eV per atom and volumes by 1.9% on average. Its competing phases and elements may have used any of our builds. Put on one zero, their energies agreed within 0.13 meV per atom in nine of ten, but about one magnetic run in fifty ended in another state."}, "notes": ["A learned potential took the relaxation's first steps, and DFT finished it. No distortion of lower symmetry was looked for, except any that an order of spins or orbitals brings, so the crystal may be unstable against one.", "The values with spin–orbit coupling rest on a further run, with no atom moved. All the others leave it out.", "The hull is built from a list of measured and predicted phases of these elements, in the same method. Most of those were relaxed by a learned potential and then loosely by DFT, which in a few left the potential's cell as it was.", "In our tests the cohesive energies of 22 transition metals missed by 0.4 eV per atom on average, and a compound carries its elements' errors in proportion.", "The states at the Fermi level are averaged over about 0.1 eV.", "A label such as Te1 counts that element's sites, in the structure's order.", "The formation energy is relative to ferromagnetic fcc Ni, ferromagnetic fcc Co (lower in r²SCAN+rVV10 than its usual form) and trigonal Te.", "Our list of phases has no other structure of this formula, so none was compared."], "structure": {"cell": {"a": 7.417, "c": 17.811}, "sites": [["Ni", "3a", 0, 0, 0], ["Co", "9e", 0.5, 0, 0], ["Te", "6c", 0, 0, 0.2564], ["Te", "18h", 0.1645, 0.8355, 0.5905]], "relaxed_in": "r²SCAN+rVV10", "before_relaxation": {"source": "a calculated one from the Alexandria database", "space_group": "R-3m", "cell": {"a": 7.509, "c": 17.997}, "sites": [["Ni", "3a", 0, 0, 0], ["Co", "9e", 0.5, 0, 0], ["Te", "6c", 0, 0, 0.2579], ["Te", "18h", 0.164, 0.836, 0.5916]]}}, "values": {"formation_energy_eV_per_atom": -0.173, "energy_above_hull_meV_per_atom": 34, "cohesive_energy_eV_per_atom": 3.5, "band_gap_eV": 0.0, "states_at_fermi_level_per_eV_per_atom": 0.4, "unenhanced_sommerfeld_coefficient_mJ_per_K2_per_mol_of_atoms": 0.94, "density_g_per_cm3": 7.37, "volume_Å3_per_atom": 23.57, "magnetic_order": "none", "formation_energy_with_spin_orbit_eV_per_atom": -0.174, "band_gap_with_spin_orbit_eV": 0.0, "states_at_fermi_level_with_spin_orbit_per_eV_per_atom": 0.37, "dimensions_of_bonding": 2, "is_polar": false, "nearest_neighbours_Å": {"Co–Te": 2.52, "Ni–Te": 2.56}, "neighbours": {"Ni": "6 Te at 2.56 Å [NiTe₆ octahedron, angles 86 to 94°]", "Co": "6 Te (4 at 2.52 and 2 at 2.54 Å) [CoTe₆ octahedron, angles 86 to 94°]", "Te1": "3 Co at 2.54 Å", "Te2": "2 Co at 2.52 Å and 1 Ni at 2.56 Å"}, "shortest_distances_of_other_pairs_Å": {"Ni–Co": 3.71, "Co–Co": 3.71}, "lowest_mixture_of_other_formulas": [{"formula": "CoTe2", "space_group": "Pnnm", "share_of_atoms": 0.5, "formation_energy_eV_per_atom": -0.192, "structure_is_from": "the Materials Project"}, {"formula": "NiCoTe4", "space_group": "P2/m", "share_of_atoms": 0.5, "formation_energy_eV_per_atom": -0.223, "structure_is_from": "the Materials Project"}], "energy_above_that_mixture_meV_per_atom": 34}, "notes_on_the_results": {"notes": ["Through its 6 Te, Ni shares edges with 6 Co. Through its 6 Te, Co shares edges with 2 Ni and 4 Co.", "The strongest bonds, judged by their lengths, form layers, and the shortest contact between those is Te–Te at 3.86 Å.", "No lower state came from starting with parallel or opposed spins."]}, "run_times": {"relaxation_and_ground_state": ["The learned potential PET-OMat, first guess at the structure, which DFT may not use (12 atoms): 11 s on 4 vCPUs (AMD EPYC).", "r²SCAN+rVV10 single point, 3 runs (12 atoms): from 13 s (6×6×6 k-mesh, light settings) to 18 s (50 k-points, spin-polarised) on 4 vCPUs (AMD EPYC), summing to 45 s.", "r²SCAN+rVV10 single point, 15 runs (spin-polarised, light settings): from 10 s (12 atoms, 196 k-points) to 95 s (24 atoms, 108 k-points) on 16 vCPUs (AMD EPYC), summing to 8.2 min.", "r²SCAN+rVV10 relaxation, 2 runs (12 atoms): 13 s (7×7×7 k-mesh, 4 steps) and 18 s (5×5×5 k-mesh, 7 steps) on 16 vCPUs (AMD EPYC).", "r²SCAN+rVV10 single point with band energies (12 atoms, 196 k-points, bands at 101 k-points): 12 s on 16 vCPUs (AMD EPYC).", "r²SCAN+rVV10 single point with density of states (12 atoms, 4×4×4 k-mesh, 8×8×8 k-mesh for the density of states): 10 s on 16 vCPUs (AMD EPYC).", "r²SCAN+rVV10+SOC single point with density of states (12 atoms, 4×4×4 k-mesh, 8×8×8 k-mesh for the density of states): 29 s on 16 vCPUs (AMD EPYC).", "Together these used 2.6 vCPU-hours."]}}